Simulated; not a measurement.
{"formula": "La3Pd2Ge7", "space_group": "P2/m", "property": "electric field gradients and quadrupole couplings", "method": {"name": "r²SCAN", "program": "our DFT code", "known_error": "In our tests on 74 crystals, 83 quadrupole couplings of various elements lay typically 10% from the measured ones, and within 25% four times in five, though small ones can be far off."}, "notes": ["The gradients are for atoms at rest. Vzz is the tensor's principal value of largest size. A coupling is the size of eQVzz/h, for the isotope's tabulated quadrupole moment Q (Stone, IAEA, INDC(NDS)-0833, 2021). A site's number counts its element's sites in the structure's order.", "The gradient at Pd is what is left of large parts that cancel. In our repeats of gradients over 0.3 × 10²¹ V/m² that passed our other checks, our DFT code's and VASP's sizes differed by over a quarter at 3 of 36 sites of Pd and 12 of 55 of Pt."], "caution": "Some of these results are doubtful; see the notes after them.", "structure": {"cell": {"a": 4.415, "b": 4.395, "c": 13.401, "beta": 98.7}, "sites": [["La", "1a", 0, 0, 0], ["La", "2n", 0.3093, 0.5, 0.6348], ["Pd", "2m", 0.1184, 0, 0.2607], ["Ge", "1e", 0.5, 0.5, 0], ["Ge", "2m", 0.2267, 0, 0.4487], ["Ge", "2m", 0.4159, 0, 0.8286], ["Ge", "2n", 0.154, 0.5, 0.171]], "relaxed_in": "r²SCAN", "starting_structure": "a calculated one from the Alexandria database"}, "values": {"sites": {"La1": {"Vzz_1e21_V_per_m2": 1.32, "asymmetry": 0.8, "Vzz_axis": "towards a neighbouring Ge", "isotope": "139La", "quadrupole_coupling_size_MHz": 6.58, "highest_NQR_line_MHz": 1.31}, "La2": {"Vzz_1e21_V_per_m2": -0.86, "asymmetry": 0.58, "Vzz_axis": "at 24° to its shortest bond (to Ge)", "isotope": "139La", "quadrupole_coupling_size_MHz": 4.3, "highest_NQR_line_MHz": 0.889}, "Pd": {"Vzz_1e21_V_per_m2": -1.45, "asymmetry": 0.87, "isotope": "105Pd", "quadrupole_coupling_size_MHz": 23.1, "highest_NQR_line_MHz": 6.24}, "Ge1": {"Vzz_1e21_V_per_m2": 13.4, "asymmetry": 0.13, "isotope": "73Ge", "quadrupole_coupling_size_MHz": 63.7, "highest_NQR_line_MHz": 10.6}, "Ge2": {"Vzz_1e21_V_per_m2": 10.4, "asymmetry": 0.31, "isotope": "73Ge", "quadrupole_coupling_size_MHz": 49.5, "highest_NQR_line_MHz": 8.18}, "Ge3": {"Vzz_1e21_V_per_m2": 11.7, "asymmetry": 0.38, "isotope": "73Ge", "quadrupole_coupling_size_MHz": 55.7, "highest_NQR_line_MHz": 9.17}, "Ge4": {"Vzz_1e21_V_per_m2": 9.31, "asymmetry": 0.74, "isotope": "73Ge", "quadrupole_coupling_size_MHz": 44.1, "highest_NQR_line_MHz": 7.02}}}, "ground_state": {"method": "r²SCAN", "program": "our DFT code", "energy_above_hull_meV_per_atom": 59, "magnetic_order": "none"}, "notes_on_the_results": {"notes": ["At La1, a coarser mesh of k-points changes the gradient by 5%.", "At La2, a coarser mesh of k-points changes the gradient by 9%.", "At Pd, Ge1, Ge2, Ge3 and Ge4, a coarser mesh of k-points may change the gradient by up to a quarter, or by 0.04 × 10²¹ V/m² where it is small.", "Where the asymmetry is near 1, Vzz's sign and axis say little."]}, "run_times": {"this_property": ["Our DFT code, r²SCAN single point with electric field gradients, 2 runs (12 atoms): 17 s (360 k-points) and 31 s (792 k-points) on 16 vCPUs (AMD EPYC)."]}}